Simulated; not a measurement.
{"formula": "C18H6Mn3O12", "space_group": "P2_1/c", "property": "magnetic ground state among collinear orders", "method": {"name": "r²SCAN+rVV10", "program": "dft", "known_error": "On insulators without a U in our tests, it told rightly whether a magnet has a net moment or is an antiferromagnet in 124 of 135, missed measured ordered moments by 0.4 μB on average, and gave an order to 9 of 22 that really have none. Its competing phases and elements may have used any of our builds. Put on one zero, their energies agreed within 0.13 meV per atom in nine of ten, but about one magnetic run in fifty ended in another state."}, "notes": ["The moments are spins alone, and a site's is that within a sphere whose radius is about 0.4 of its atom's shortest bond.", "A label such as Mn1 counts that element's sites, in the structure's order.", "Without a U, the gap in r²SCAN+rVV10 of a compound with moments on an open d shell can be several times too narrow."], "caution": "Some of these results are doubtful; see the notes after them.", "structure": {"cell": {"a": 11.298, "b": 6.475, "c": 12.737, "beta": 124.5}, "sites": [["Mn", "2a", 0, 0, 0], ["Mn", "4e", 0.0961, 0.2155, 0.2731], ["H", "4e", 0.3837, 0.6587, 0.4285], ["H", "4e", 0.3734, 0.1624, 0.0281], ["H", "4e", 0.4388, 0.619, 0.0726], ["C", "4e", 0.1386, 0.6711, 0.2201], ["C", "4e", 0.1666, 0.6201, 0.9852], ["C", "4e", 0.2736, 0.658, 0.2259], ["C", "4e", 0.2877, 0.6448, 0.1232], ["C", "4e", 0.3044, 0.1479, 0.1968], ["C", "4e", 0.3967, 0.6571, 0.3506], ["C", "4e", 0.4262, 0.638, 0.1501], ["C", "4e", 0.4524, 0.1496, 0.226], ["C", "4e", 0.4678, 0.1563, 0.125], ["O", "4e", 0.048, 0.6854, 0.6608], ["O", "4e", 0.0491, 0.7201, 0.9374], ["O", "4e", 0.12, 0.547, 0.2864], ["O", "4e", 0.1905, 0.5021, 0.9216], ["O", "4e", 0.2039, 0.1162, 0.082], ["O", "4e", 0.2878, 0.1775, 0.2857]], "relaxed_in": "r²SCAN+rVV10", "starting_structure": "a measured one from the Crystallography Open Database"}, "values": {"magnetic_order": "ferrimagnetic", "kind_of_order_is_decided_in_this_method": false, "net_moment_μB_per_formula_unit": 1.67, "magnetisation_T": 0.15, "site_moments_μB": {"Mn1": -4.1, "Mn2": 4.16}, "list_of_orders": [{"order": "the ground state's order (spins opposed in all of the Mn1–Mn2 pairs at 3.31 Å, none of the Mn2–Mn2 pairs at 3.75 Å, all of the Mn1–Mn2 pairs at 4.06 Å and none of the Mn2–Mn2 pairs at 8.05 Å)", "energy_meV_per_magnetic_atom": -16.0}, {"order": "spins opposed in all of the Mn1–Mn2 pairs at 3.31 Å, none of the Mn2–Mn2 pairs at 3.75 Å, all of the Mn1–Mn2 pairs at 4.06 Å and all of the Mn2–Mn2 pairs at 8.05 Å", "energy_meV_per_magnetic_atom": -16.0}, {"order": "spins opposed in all of the Mn1–Mn2 pairs at 3.31 Å, all of the Mn2–Mn2 pairs at 3.75 Å, none of the Mn1–Mn2 pairs at 4.06 Å and all of the Mn2–Mn2 pairs at 8.05 Å", "energy_meV_per_magnetic_atom": -13.3}, {"order": "parallel spins", "energy_meV_per_magnetic_atom": 0}]}, "ground_state": {"method": "r²SCAN+rVV10", "program": "dft", "energy_above_hull_meV_per_atom": 182}, "notes_on_the_results": {"notes": ["The formula unit of a net moment is C6H2MnO4.", "By their coarse meshes of k-points, the list's energies can be several meV off.", "The magnetic order is undecided, since the lowest states are too close to rank with confidence. One of them has opposed spins and no net moment, and the values are for another. Spins are opposed in all of the Mn1–Mn2 pairs at 3.31 Å and in none of the Mn2–Mn2 pairs at 3.75 Å.", "This is the lowest state found from 21 collinear starts. The list's distances and energies, per Mn, are from rougher runs with fewer k-points, on the structure relaxed from parallel spins. With the full k-points, and relaxed only where that promised a gain, this state lies 16.0 meV per Mn below parallel spins. Relaxing this order promised next to no gain, so its structure is the one to which the parallel start relaxed. The gap depends on the order: in r²SCAN+rVV10 and on the same k-points, another state, with opposed spins and no net moment, has a gap that is 0.07 eV wider. The list leaves out further states, from −13.3 up."]}}